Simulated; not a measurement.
{"formula": "Ba3Zn4Si2", "space_group": "C2/m", "property": "orbital make-up of the electronic states", "method": {"name": "r²SCAN, with Löwdin's projections of the states", "program": "our DFT code", "known_error": "In our tests on 61 crystals, our DFT code and VASP agreed within 0.05 eV on a centre and 1 point on a share nine times in ten, but another choice of orbitals often changes a share by 10 to 60% of itself, and typically moves a centre by 0.1 eV, or by 0.3 for an early metal's d and 0.7 for a metal's p."}, "notes": ["Our DFT code projects the states on free atoms' orbitals, made orthogonal by Löwdin's method, and our own script averages over energy, so counts and shares are approximate.", "A shell's centre is the mean energy of the middle 80% of its filled states, over all its element's atoms, and its marks are the means around their 10% and 90% points. Its count includes its share of the bonds, so a formally empty shell has one too.", "In our tests against measurement (in arXiv:1505.05245 and arXiv:2007.11150), r²SCAN put the d states of Zn and Cd 1.6 to 3.2 eV too high.", "Energies are from the Fermi level, and states are counted down to −17 eV. A shell may have gaps between its marks, so its centre is a mean and needn't be a level. Weight in a distant band can pull a mark far out, and the centre too.", "Densities of states are of both spins, and are converged to about 5%, except beside narrow peaks and in dips. Those at the Fermi level are averaged over about 0.1 eV, so beside a steep edge they take in its tail.", "The rest of the states lies in shells that aren't named, such as most elements' outer s, or in no orbital, as between the atoms. Most metals' empty p shells aren't projected on, so their neighbours' counts and shares take in part of that weight.", "The empty d shell of Ba is projected on for the shares, and not for the counts.", "The d shell of Ba is wide enough to take in part of the neighbours' states, so its weight at the Fermi level can be too high.", "These states are calculated without spin–orbit coupling, which would split Ba 5p."], "caution": "The crystal's structure or ground state is in some doubt; see the notes after the results.", "structure": {"cell": {"a": 12.464, "b": 4.342, "c": 9.163, "beta": 96}, "sites": [["Ba", "2a", 0, 0, 0], ["Ba", "4i", 0.3377, 0, 0.3395], ["Zn", "4i", 0.0595, 0, 0.3818], ["Zn", "4i", 0.2791, 0, 0.9341], ["Si", "4i", 0.3867, 0, 0.7201]], "relaxed_in": "r²SCAN", "starting_structure": "a calculated one from the Alexandria database"}, "values": {"filled_shells": {"Ba 5p": {"electrons_per_atom": 6.0, "centre_eV": -13.8, "lower_mark_eV": -14.0, "upper_mark_eV": -13.6}, "Zn 3d": {"electrons_per_atom": 10.0, "centre_eV": -7.33, "lower_mark_eV": -7.6, "upper_mark_eV": -7.0}, "Si 3p": {"electrons_per_atom": 4.2, "centre_eV": -1.85, "lower_mark_eV": -5.0, "upper_mark_eV": -0.7}}, "states_at_the_fermi_level_per_eV_per_atom": 0.49, "mean_states_per_eV_per_atom_in_ranges_from_the_fermi_level": {"−1.5 to 0 eV": 0.6, "−0.3 to 0 eV": 0.45, "0 to 0.3 eV": 0.55, "0 to 1.5 eV": 0.54}, "shares_at_the_fermi_level_percent": {"Ba 5d": 52, "Si 3p": 15, "Zn 3d": 1, "the rest": 32}, "states_at_the_fermi_level_per_eV_per_atom_of_its_element": {"Ba 5d": 0.77, "Zn 3d": 0.008, "Si 3p": 0.34}}, "ground_state": {"method": "r²SCAN", "program": "our DFT code", "energy_above_hull_meV_per_atom": 30, "magnetic_order": "ferromagnetic", "kind_of_order_is_decided_in_this_method": false}, "notes_on_the_results": {"notes": ["Within 1.5 eV of the Fermi level the density of states, per eV and atom and averaged over about 0.1 eV, is highest (0.99) at −1.05 eV. It stays above half of that from −1.78 to −0.68 eV, which reaches beyond those 1.5 eV. Within 1.5 eV of the Fermi level it is lowest (0.24) at the upper end of that range.", "The remaining notes are on the crystal's structure and ground state.", "The magnetic order is undecided, since the lowest states are too close to rank with confidence. DFT often gives a metal weak moments that the real one lacks, so this one's may not be real."]}, "run_times": {"this_property": ["Our DFT code, r²SCAN single point with density of states, 4 runs (9 atoms, 324 k-points, 2,048-point k-mesh for the density of states, spin-polarised): 1.7 to 2.4 min each on 16 vCPUs (AMD EPYC), summing to 8.4 min.", "Of these, the runs added for the analysis of the shells (methods run: r²SCAN) used 66 vCPU-minutes.", "Of these, the runs added for the analysis of the Fermi level (methods run: r²SCAN) used 68 vCPU-minutes.", "A calculation may also rest on runs that weren't added for it."]}}